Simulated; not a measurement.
{"material": "amorphous Si₆₁La₃₄Al₅ oxynitride with 19% N", "nominal_atomic_percent": {"Al": 1.89, "La": 12.84, "N": 11.83, "O": 50.42, "Si": 23.03}, "how_its_cells_were_made": "The learned potential PET-MAD-S 1.6 cooled 6 melts of about 99 atoms (starting temperature 3700 to 4400 K) at 81 to 97 K/ps, with its pressure corrected to DFT's, to 45% of their starting temperature, and then to 300 K in a few ps. VASP, in r²SCAN+rVV10 without spin, then relaxed each glass's atoms and volume at 0 K. Springs kept the hot anions from pairing. So fast a quench leaves more disorder than a real glass has, and the composition may really crystallise or unmix.", "cell": "Number 6 of 6. One cell's values scatter about the glass's.", "atoms_in_the_cell": {"Al": 2, "La": 13, "N": 11, "O": 50, "Si": 22}, "structure": {"method": "A learned potential's quench, last relaxed in r²SCAN+rVV10 by our DFT code.", "cubic_cell_side_angstrom": 10.959, "positions_angstrom": {"Al": [[2.06, 10.46, 3.14], [5.83, 1.79, 2.7]], "La": [[2.56, 3.49, 1.85], [0.48, 8.83, 0.62], [0.71, 4.74, 6.58], [2.93, 7.35, 3.83], [9.14, 2.98, 9.74], [7.53, 10.75, 7.82], [0.2, 0.24, 8.39], [3.28, 0.03, 0.43], [6.73, 7.76, 5.14], [4.14, 0.74, 6.01], [8.55, 6.65, 8.64], [9.85, 3.94, 2.98], [7.77, 7.06, 1.4]], "N": [[5.13, 0.86, 10.19], [9.13, 1.56, 7.73], [7.88, 0.6, 10.13], [4.48, 6.22, 8.5], [2.96, 2.94, 5.56], [7.42, 9.79, 3.59], [8.45, 9.37, 0.95], [2.95, 5.62, 6.04], [1.85, 9.73, 9.73], [1.1, 0.87, 5.83], [0.99, 0.13, 1.84]], "O": [[5.85, 1.08, 4.26], [1.51, 6.64, 10.68], [3.59, 4.95, 10.74], [9.89, 7.97, 4.7], [5.76, 4.99, 1.6], [10.4, 6.81, 7.06], [7.12, 5.71, 3.72], [9.28, 9.46, 9.21], [4.38, 2.1, 1.85], [2.87, 5.98, 1.94], [1.02, 2.86, 3.6], [0.45, 5.77, 4.4], [8.25, 4.73, 0.84], [4.51, 4.64, 3.97], [6.54, 7.53, 9.88], [5.17, 7.12, 3.15], [10.47, 5.05, 9.45], [10.27, 2.44, 1.08], [3.09, 9.42, 2.19], [4.38, 8.92, 8.81], [7.12, 3.02, 2.64], [5.28, 4.24, 6.51], [4.53, 7.73, 6.04], [7.57, 4.37, 8.45], [0.36, 4.81, 1.13], [2.39, 7.63, 7.74], [7.27, 6.01, 6.62], [2.52, 4.19, 8.59], [8.25, 0.86, 5.38], [6.2, 10.17, 5.91], [8.47, 8.56, 6.81], [9.48, 6.35, 2.74], [9.24, 0.54, 2.38], [10.31, 0.12, 10.86], [0.6, 2.51, 8.67], [10.02, 3.17, 5.52], [4.94, 3.46, 9.16], [9.89, 6.98, 0.02], [3.18, 1.65, 8.45], [2.52, 10.07, 7.13], [6.79, 2.79, 0.11], [0.05, 9.42, 6.59], [0.72, 7.85, 2.75], [7.56, 3.26, 6.07], [1.9, 9.45, 4.62], [2.82, 0.93, 3.86], [5.65, 1.4, 7.62], [6.66, 0.52, 1.58], [2.28, 2.36, 10.74], [4.06, 7.49, 10.93]], "Si": [[6.56, 1.15, 0.0], [9.96, 8.16, 6.3], [1.81, 1.97, 4.72], [8.85, 10.28, 10.54], [10.64, 6.98, 3.63], [10.54, 0.9, 1.42], [3.93, 4.31, 5.55], [2.1, 2.7, 9.19], [3.65, 6.8, 7.03], [1.35, 10.2, 5.91], [5.63, 5.56, 3.17], [2.99, 6.34, 0.39], [6.89, 4.45, 6.93], [8.0, 10.45, 2.18], [2.73, 9.06, 8.48], [7.02, 0.0, 4.72], [4.97, 7.54, 9.54], [3.98, 4.74, 9.16], [8.85, 2.24, 6.2], [0.04, 5.75, 10.83], [6.96, 3.89, 1.29], [4.79, 1.85, 8.9]]}}, "density": {"method": "The volume that VASP's r²SCAN+rVV10 gave after the learned potential's quench.", "known_error": "It was 4% from the measured density (root mean square) in 45 oxide glasses and dense films.", "g_per_cm3": 4.33}, "thermal_conductivity": {"method": "Calculated by the harmonic theory of Allen and Feldman, in r²SCAN+rVV10 without spin, by our plane-wave PAW DFT code. That relaxed the cell's atoms again at its volume, to 0.003 eV/Å, and found its force constants by perturbation theory, at 500 eV and Γ. They were interpolated to 4×4×4 wavevectors, with the long-ranged forces of the Born charges. A mode's diffusivity sums its couplings to the others by the heat flux, and we gave that sum's delta function a Gaussian's standard deviation of 1.4 meV, which is four spacings of the lower half of the modes. The modes have Bose–Einstein statistics, and the structure is frozen at every temperature. Anharmonicity, the long free paths of sound waves, any electrons' heat and a film's interfaces are left out.", "known_error": "It usually reads low, and it failed its check on films. For about 55 bulk oxide glasses at room temperature, it gave a median 0.8 of the measured value, and 0.65 to 1.1 for eight in ten. About a quarter of those were measured as diffusivities, which we multiplied by our own heat capacities. For 19 oxide and nitride films the median was 0.8 too, but that range was 0.5 to 1.6, and it predicted the changes between one laboratory's films no better than assuming none. In–Zn and In–Ga–Zn oxides read 0.45 to 0.75, and no oxide of Hf or Zr could be checked. Other temperatures are nearly unchecked, and the cold values can be much lower still, as Si₃N₄'s was at 100 K.", "at_300_k_w_per_m_k": 0.642, "along_x_y_and_z_at_300_k_w_per_m_k": [0.605, 0.651, 0.671], "by_temperature_w_per_m_k": {"100 K": 0.333, "150 K": 0.452, "200 K": 0.536, "250 K": 0.597, "300 K": 0.642, "400 K": 0.704, "500 K": 0.742, "600 K": 0.767}}, "dielectric_response": {"method": "Perturbation theory in r²SCAN+rVV10 by our DFT code, on a shifted 2×2×2 mesh, with the ions' part from the harmonic modes at Γ. One soft mode can dominate that part in a cell.", "known_error": "These weren't themselves checked against measurements. In 356 oxide cells both constants were a median 2% above those of a method in VASP, whose static constant erred by about 25% against measured oxides. That one was 1.6 to 1.8 times too high for five of nine films with much La or Zr, and only 0.4 to 0.6 of the four highest measured constants, those of Nb₂O₅, SrTa₂O₆, LaLuO₃ and a bismuth borate.", "electronic_dielectric_constant": 3.44, "static_dielectric_constant": 13.0, "mean_born_charges_e": {"Al": 2.68, "La": 4.02, "N": -2.43, "O": -2.03, "Si": 3.21}}, "run_times": ["r²SCAN+rVV10 relaxation, perturbation theory with a field and Allen–Feldman sums in our DFT code (98 atoms): 443 s on 16 vCPUs (AMD EPYC)."]}